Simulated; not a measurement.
{"material": "Sb on O-terminated diamond(111)", "family": "contacts to diamond", "design": {"semiconductor": "diamond", "face": "(111)", "contact": "Sb", "termination": "O"}, "name": "Sb on O-terminated diamond(111)", "semiconductor": "diamond", "semiconductor_face": "(111)", "contact": "Sb", "contact_structure": "arsenic type", "contact_space_group": "R-3m", "spin": "none, so any magnetic order is left out", "terminating_element": "O", "segregated_element": null, "method": "Periodic cells of alternating semiconductor and contact, each with two interfaces and its own orientation of the contact, which takes the strain. The learned potential PET-MAD chose each cell's endings and arrangement. Our DFT code then relaxed all but the semiconductor's middle in r²SCAN (PAW, 480 eV). A barrier joins r²SCAN's Fermi level to the bulk's HSE06 band edges through the electrostatic potential in that middle, with spin–orbit coupling in the valence edge. It and the interface energy are means of the cell's two interfaces. The interface energy is against the bulk semiconductor and the strained contact, whose strain energy is the learned potential's, at the chemical potentials given, which are in the middle of any range that is left free, and against the pure element for any added atoms. That with no reservoir has each cell at the potentials that favour it least, of those that the two crystals allow. A relaxation has settled once its forces are under 0.12 eV/Å and the next step promises under 0.03 eV, or once they are under 0.35 eV/Å and two steps have gained under 0.03 eV.", "check_against_measurements": {"summary": "This method failed its comparison with measurements on such contacts. Against published hole barriers of 38 contacts on bare or terminated diamond, it was 0.62 eV off (root mean square), and 0.31 eV too high on average. The difference between two contacts or terminations was 0.66 eV off, which ties with the 0.67 eV of predicting none. Compounds and interface energies are unchecked. That comparison came before terminated faces were made to keep their order, and a rerun of most of those cases was no better. The calculated gap is 5.30 eV, against a measured 5.47 (as quoted by Baumann and Nemanich, Journal of Applied Physics 83, 2072, 1998). So these values are this method's, and aren't known to be a real contact's.", "properties": {}}, "notes": ["with one cell, the barrier is that of the arrangement found, and another search could give a different one", "the interface energy includes the added atoms' binding, against their own gas or crystal, so it can be negative", "every interface is clean and at 0 K; the search lets the outer 3 to 4 Å of each crystal mix, which for a reactive metal can take up most or all of the contact, as that may be only 11 Å thick", "the search is short and can miss the lowest arrangement, and the barriers have no image lowering or band bending", "the k-mesh is shifted to leave out the zone's centre, so states at a band's very edge aren't sampled; a negative barrier means that the Fermi level lies in the band, and its size is rough", "VASP supplied the band edges' small steps from the k-mesh to the true extrema, and the spin–orbit shift", "each face has one terminating atom for each of its outer atoms, and the search favoured arrangements that keep that layer on it under the contact"], "electron_barrier_eV": 4.29, "hole_barrier_eV": 1.01, "hse06_band_gap_eV": 5.3, "interface_energy_J_per_m2": -2.63, "interface_energy_with_no_reservoir_J_per_m2": -2.63, "values_are": "means over the cells", "cells_without_a_result": 0, "barrier_standard_error_eV": 0.52, "barrier_standard_error_is": "from the 0.52 eV by which such a contact's cells usually scatter", "chemical_potentials_against_the_elements_eV": {"C": 0.0, "Sb": 0.0}, "cells": [{"contact_face": "(0001)", "contact_strains_percent": [0.5, 0.5], "area_angstrom2": 32.9, "formula": "C132O12Sb16", "electron_barrier_eV": 4.29, "hole_barrier_eV": 1.01, "interface_energy_J_per_m2": -2.63, "k_mesh": [6, 4, 1], "largest_force_eV_per_angstrom": 0.073, "relaxation_settled": true, "thickest_mixed_layer_angstrom": 0.0, "contact_atoms": 16, "contact_atoms_over_3.6_angstrom_from_the_semiconductors": 12, "structure_from_the_learned_potential": {"lattice_angstrom": [[0.0, 4.361, 0.0], [-7.553, 0.0, 0.0], [-1.958, 0.736, 42.843]], "species": ["Sb", "Sb", "Sb", "Sb", "O", "O", "O", "O", "O", "O", "C", "C", "C", "C", "C", "C", "C", "C", "C", "C", "C", "C", "C", "C", "C", "C", "C", "C", "C", "C", "C", "C", "C", "C", "C", "C", "C", "C", "C", "C", "C", "C", "C", "C", "C", "C", "C", "C", "C", "C", "C", "C", "C", "C", "C", "C", "C", "C", "C", "C", "C", "C", "C", "C", "C", "C", "C", "C", "C", "C", "C", "C", "C", "C", "C", "C", "C", "C", "C", "C", "C", "C", "C", "C", "C", "C", "C", "C", "C", "C", "C", "C", "C", "C", "C", "C", "C", "C", "C", "C", "C", "C", "C", "C", "C", "C", "C", "C", "C", "C", "C", "C", "C", "C", "C", "C", "C", "C", "C", "C", "C", "C", "C", "C", "C", "C", "C", "C", "C", "C", "C", "C", "C", "C", "C", "C", "C", "C", "C", "C", "C", "C", "O", "O", "O", "O", "O", "O", "Sb", "Sb", "Sb", "Sb", "Sb", "Sb", "Sb", "Sb", "Sb", "Sb", "Sb", "Sb"], "cartesian_positions_angstrom": [[-2.165, 1.453, -16.861], [-5.941, 3.634, -16.863], [-3.778, 3.636, -13.038], [-7.554, 1.455, -13.037], [-1.349, 2.229, -11.924], [-7.553, 4.26, -11.923], [-3.776, 2.079, -11.925], [-5.126, 0.051, -11.924], [-2.431, 0.052, -11.922], [-6.207, 2.231, -11.921], [-1.269, 2.183, -10.535], [-0.002, 4.355, -10.534], [-5.044, 0.002, -10.536], [-2.516, 0.005, -10.535], [-3.778, 2.175, -10.536], [-6.292, 2.185, -10.534], [-0.004, 2.907, -10.013], [-1.261, 0.726, -10.013], [-6.296, 0.728, -10.013], [-3.78, 0.727, -10.012], [-2.52, 2.909, -10.012], [-5.036, 2.906, -10.012], [-0.001, 2.906, -8.476], [-1.26, 0.727, -8.476], [-3.777, 0.726, -8.475], [-5.037, 2.906, -8.475], [-2.519, 2.906, -8.475], [-6.296, 0.727, -8.475], [-0.002, 1.454, -7.959], [-2.519, 1.453, -7.958], [-5.036, 1.452, -7.959], [-6.296, 3.633, -7.958], [-1.26, 3.634, -7.96], [-3.778, 3.633, -7.958], [-7.554, 1.453, -6.42], [-2.519, 1.454, -6.418], [-1.26, 3.634, -6.42], [-5.036, 1.453, -6.42], [-6.295, 3.634, -6.419], [-3.777, 3.634, -6.419], [-7.554, 4.36, -5.905], [-2.518, 4.361, -5.905], [-5.036, 4.36, -5.903], [-6.295, 2.179, -5.906], [-1.259, 2.18, -5.906], [-3.778, 2.181, -5.904], [0.0, 4.362, -4.367], [-2.518, 4.361, -4.366], [-5.037, -0.002, -4.365], [-6.297, 2.181, -4.367], [-1.259, 2.18, -4.367], [-3.776, 2.18, -4.366], [-3.778, 0.726, -3.852], [-5.036, 2.904, -3.852], [-1.26, 0.727, -3.852], [-2.517, 2.907, -3.852], [-6.294, 0.728, -3.852], [-7.554, 2.909, -3.852], [-3.777, 0.727, -2.313], [-5.036, 2.907, -2.313], [-1.259, 0.727, -2.313], [-2.518, 2.907, -2.313], [-6.294, 0.727, -2.313], [-7.553, 2.907, -2.313], [-2.518, 1.454, -1.799], [-3.777, 3.634, -1.799], [0.0, 1.454, -1.799], [-1.259, 3.634, -1.799], [-5.036, 1.454, -1.799], [-6.294, 3.634, -1.799], [-2.518, 1.454, -0.257], [-3.777, 3.634, -0.257], [0.0, 1.454, -0.257], [-1.259, 3.634, -0.257], [-5.036, 1.454, -0.257], [-6.294, 3.634, -0.257], [-1.259, 2.18, 0.257], [-2.518, 4.361, 0.257], [-6.294, 2.18, 0.257], [0.0, 4.361, 0.257], [-3.777, 2.18, 0.257], [-5.036, 4.361, 0.257], [-1.259, 2.18, 1.799], [-2.518, 4.361, 1.799], [-6.294, 2.18, 1.799], [0.0, 4.361, 1.799], [-3.777, 2.18, 1.799], [-5.036, 4.361, 1.799], [0.0, 2.907, 2.313], [-1.259, 0.727, 2.313], [-5.036, 2.907, 2.313], [-6.294, 0.727, 2.313], [-2.518, 2.907, 2.313], [-3.777, 0.727, 2.313], [-0.001, 2.906, 3.852], [-1.26, 0.728, 3.852], [-5.037, 2.909, 3.852], [-6.294, 0.727, 3.852], [-2.518, 2.907, 3.852], [-3.778, 0.727, 3.852], [-3.777, 3.634, 4.364], [-5.036, 1.455, 4.365], [-2.519, 1.454, 4.365], [-7.553, 1.453, 4.366], [-6.296, 3.634, 4.366], [-1.259, 3.635, 4.365], [-3.777, 3.634, 5.902], [-5.036, 1.453, 5.903], [-2.52, 1.454, 5.903], [-1.26, 3.634, 5.904], [-6.297, 3.636, 5.904], [-0.001, 1.456, 5.904], [-6.294, 2.181, 6.416], [-5.036, -0.001, 6.417], [-3.778, 2.181, 6.417], [-1.261, 2.18, 6.417], [-2.519, 0.0, 6.417], [-0.002, 4.362, 6.417], [-3.779, 2.18, 7.956], [-1.261, 2.181, 7.956], [-6.296, 2.181, 7.955], [-5.038, 0.002, 7.957], [-0.002, -0.001, 7.956], [-2.519, 0.001, 7.956], [-3.778, 0.726, 8.472], [-2.52, 2.907, 8.472], [-5.037, 2.908, 8.472], [-0.001, 2.907, 8.472], [-6.298, 0.727, 8.473], [-1.26, 0.728, 8.472], [-3.779, 0.729, 10.009], [-2.52, 2.907, 10.008], [-5.036, 2.908, 10.009], [-6.296, 0.726, 10.01], [-0.002, 2.909, 10.009], [-1.26, 0.727, 10.009], [-3.777, 3.642, 10.53], [-6.29, 3.63, 10.531], [-2.513, 1.45, 10.531], [-5.044, 1.451, 10.529], [-0.001, 1.461, 10.531], [-1.267, 3.631, 10.53], [-3.774, 3.741, 11.92], [-5.127, 1.401, 11.917], [-6.205, 3.581, 11.919], [-2.427, 1.4, 11.92], [-0.001, 1.558, 11.921], [-1.351, 3.582, 11.918], [-0.005, 0.0, 13.03], [-3.78, 2.182, 13.028], [-1.623, 2.19, 16.826], [-5.4, 0.01, 16.828], [-6.657, 2.192, 18.311], [-2.878, 0.012, 18.31], [-0.356, 0.007, 20.663], [-4.132, 2.188, 20.662], [-5.39, 0.01, 22.152], [-1.614, 2.19, 22.153], [-6.641, 2.188, 24.492], [-2.865, 0.006, 24.493]]}, "structure_relaxed_in_r2scan": {"lattice_angstrom": [[0.0, 4.361, 0.0], [-7.553, 0.0, 0.0], [-1.894, 0.75, 42.867]], "species": ["Sb", "Sb", "Sb", "Sb", "O", "O", "O", "O", "O", "O", "C", "C", "C", "C", "C", "C", "C", "C", "C", "C", "C", "C", "C", "C", "C", "C", "C", "C", "C", "C", "C", "C", "C", "C", "C", "C", "C", "C", "C", "C", "C", "C", "C", "C", "C", "C", "C", "C", "C", "C", "C", "C", "C", "C", "C", "C", "C", "C", "C", "C", "C", "C", "C", "C", "C", "C", "C", "C", "C", "C", "C", "C", "C", "C", "C", "C", "C", "C", "C", "C", "C", "C", "C", "C", "C", "C", "C", "C", "C", "C", "C", "C", "C", "C", "C", "C", "C", "C", "C", "C", "C", "C", "C", "C", "C", "C", "C", "C", "C", "C", "C", "C", "C", "C", "C", "C", "C", "C", "C", "C", "C", "C", "C", "C", "C", "C", "C", "C", "C", "C", "C", "C", "C", "C", "C", "C", "C", "C", "C", "C", "C", "C", "O", "O", "O", "O", "O", "O", "Sb", "Sb", "Sb", "Sb", "Sb", "Sb", "Sb", "Sb", "Sb", "Sb", "Sb", "Sb"], "cartesian_positions_angstrom": [[-2.238, 1.438, -16.838], [-6.015, 3.619, -16.838], [-3.771, 3.635, -13.032], [-7.546, 1.454, -13.032], [-1.341, 2.23, -11.936], [-7.55, 4.261, -11.935], [-3.775, 2.081, -11.935], [-5.118, 0.05, -11.937], [-2.428, 0.052, -11.934], [-6.203, 2.232, -11.934], [-1.26, 2.183, -10.54], [0.002, 4.355, -10.539], [-5.038, 0.004, -10.54], [-2.51, 0.003, -10.538], [-3.775, 2.176, -10.539], [-6.287, 2.183, -10.539], [0.003, 2.907, -10.02], [-1.257, 0.726, -10.02], [-6.292, 0.726, -10.02], [-3.774, 0.728, -10.021], [-2.515, 2.906, -10.021], [-5.034, 2.908, -10.021], [0.001, 2.908, -8.48], [-1.255, 0.728, -8.48], [-3.776, 0.728, -8.48], [-5.032, 2.909, -8.48], [-2.517, 2.907, -8.481], [-6.294, 0.727, -8.48], [0.002, 1.455, -7.964], [-2.516, 1.453, -7.966], [-5.035, 1.455, -7.965], [-6.293, 3.634, -7.965], [-1.259, 3.635, -7.965], [-3.774, 3.636, -7.964], [-7.552, 1.454, -6.423], [-2.516, 1.454, -6.424], [-1.258, 3.634, -6.424], [-5.034, 1.454, -6.424], [-6.293, 3.634, -6.424], [-3.775, 3.634, -6.424], [-7.552, 4.361, -5.909], [-2.517, 4.361, -5.91], [-5.034, 4.361, -5.91], [-6.293, 2.181, -5.909], [-1.258, 2.18, -5.909], [-3.775, 2.18, -5.91], [0.0, 4.36, -4.368], [-2.517, 4.36, -4.368], [-5.034, 0.0, -4.369], [-6.293, 2.18, -4.368], [-1.258, 2.18, -4.368], [-3.776, 2.181, -4.368], [-3.776, 0.727, -3.854], [-5.035, 2.908, -3.854], [-1.259, 0.726, -3.854], [-2.517, 2.907, -3.854], [-6.294, 0.726, -3.854], [-7.552, 2.907, -3.854], [-3.777, 0.727, -2.313], [-5.036, 2.907, -2.313], [-1.259, 0.727, -2.313], [-2.518, 2.907, -2.313], [-6.294, 0.727, -2.313], [-7.553, 2.907, -2.313], [-2.518, 1.454, -1.799], [-3.777, 3.634, -1.799], [0.0, 1.454, -1.799], [-1.259, 3.634, -1.799], [-5.036, 1.454, -1.799], [-6.294, 3.634, -1.799], [-2.518, 1.454, -0.257], [-3.777, 3.634, -0.257], [0.0, 1.454, -0.257], [-1.259, 3.634, -0.257], [-5.036, 1.454, -0.257], [-6.294, 3.634, -0.257], [-1.259, 2.18, 0.257], [-2.518, 4.361, 0.257], [-6.294, 2.18, 0.257], [0.0, 4.361, 0.257], [-3.777, 2.18, 0.257], [-5.036, 4.361, 0.257], [-1.259, 2.18, 1.799], [-2.518, 4.361, 1.799], [-6.294, 2.18, 1.799], [0.0, 4.361, 1.799], [-3.777, 2.18, 1.799], [-5.036, 4.361, 1.799], [0.0, 2.907, 2.313], [-1.259, 0.727, 2.313], [-5.036, 2.907, 2.313], [-6.294, 0.727, 2.313], [-2.518, 2.907, 2.313], [-3.777, 0.727, 2.313], [-0.001, 2.908, 3.854], [-1.259, 0.727, 3.854], [-5.036, 2.907, 3.854], [-6.295, 0.726, 3.854], [-2.518, 2.907, 3.854], [-3.777, 0.726, 3.854], [-3.777, 3.633, 4.369], [-5.036, 1.454, 4.368], [-2.518, 1.454, 4.368], [-7.554, 1.454, 4.368], [-6.295, 3.634, 4.368], [-1.26, 3.634, 4.368], [-3.777, 3.634, 5.91], [-5.036, 1.453, 5.91], [-2.518, 1.454, 5.91], [-1.259, 3.634, 5.91], [-6.295, 3.634, 5.91], [-0.0, 1.453, 5.909], [-6.295, 2.18, 6.424], [-5.037, -0.0, 6.424], [-3.778, 2.18, 6.424], [-1.259, 2.18, 6.424], [-2.518, -0.0, 6.423], [-0.001, 4.361, 6.424], [-3.778, 2.18, 7.965], [-1.26, 2.18, 7.965], [-6.297, 2.18, 7.965], [-5.038, -0.001, 7.965], [-0.002, -0.0, 7.965], [-2.519, -0.0, 7.965], [-3.778, 0.726, 8.48], [-2.52, 2.907, 8.481], [-5.037, 2.906, 8.481], [-0.002, 2.908, 8.481], [-6.297, 0.726, 8.481], [-1.26, 0.726, 8.48], [-3.78, 0.726, 10.02], [-2.521, 2.906, 10.022], [-5.039, 2.907, 10.022], [-6.298, 0.726, 10.021], [-0.004, 2.907, 10.021], [-1.262, 0.726, 10.021], [-3.78, 3.64, 10.54], [-6.293, 3.63, 10.542], [-2.516, 1.449, 10.541], [-5.045, 1.45, 10.54], [-0.003, 1.459, 10.54], [-1.268, 3.63, 10.54], [-3.782, 3.733, 11.936], [-5.127, 1.404, 11.935], [-6.214, 3.584, 11.938], [-2.439, 1.405, 11.938], [-0.004, 1.551, 11.936], [-1.351, 3.583, 11.935], [-0.009, -0.001, 13.035], [-3.786, 2.181, 13.035], [-1.59, 2.189, 16.78], [-5.367, 0.009, 16.781], [-6.627, 2.19, 18.288], [-2.85, 0.009, 18.288], [-0.348, 0.008, 20.654], [-4.125, 2.188, 20.654], [-5.384, 0.008, 22.156], [-1.607, 2.188, 22.157], [-6.651, 2.188, 24.522], [-2.875, 0.007, 24.522]]}}], "run_times": ["structure search with the learned potential PET-MAD (160 atoms): 661 s on 16 vCPUs (Intel Xeon).", "r²SCAN relaxation in our DFT code (160 atoms): 162 s on 16 vCPUs (AMD EPYC).", "r²SCAN single point in our DFT code (160 atoms): 269 s on 16 vCPUs (AMD EPYC)."]}